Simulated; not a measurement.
{"formula": "Mn2Pd3Cu2", "space_group": "C2/m", "property": "Bader charges", "method": {"name": "r²SCAN, with Bader's analysis of the density", "program": "our DFT code", "known_error": "In our tests on over 100 crystals, our DFT code's and VASP's mean charges of an element differed by 0.01 e in the median, and by about 0.3 e at most, in perchlorates, where our DFT code's match a calculation with all the electrons."}, "notes": ["A Bader charge is not an oxidation state: in a salt it's usually smaller, and in an alloy it also counts how the atoms share the space.", "Our own script averages the atoms' charges, and gives any maximum of the density on a bond between two like atoms of a non-metal or metalloid to those atoms.", "Electrons between the atoms, as in an electride, count as an atom's unless the density has a maximum there.", "The remaining notes are on the crystal's structure and ground state.", "r²SCAN can give a metal moments that are too large, or that the real one lacks, and can choose the wrong order."], "values": {"mean_charges_e": {"Mn": 0.84, "Pd": -0.58, "Cu": 0.03}, "mean_basin_volumes_Å3": {"Mn": 11.1, "Pd": 16.9, "Cu": 12.2}}, "structure": {"cell": {"a": 8.299, "b": 3.897, "c": 6.109, "beta": 99.7}, "sites": [["Mn", "4i", 0.2918, 0, 0.847], ["Pd", "2a", 0, 0, 0], ["Pd", "4i", 0.4177, 0, 0.2882], ["Cu", "4i", 0.1376, 0, 0.4339]], "relaxed_in": "r²SCAN", "starting_structure": "a calculated one from the Alexandria database"}, "ground_state": {"method": "r²SCAN", "program": "our DFT code", "energy_above_hull_meV_per_atom": 48, "magnetic_order": "antiferromagnetic"}, "run_times": {"this_property": ["Our DFT code, r²SCAN single point with Bader charges (14 atoms, 480 k-points, spin-polarised): 56 s on 16 vCPUs (Intel Xeon)."]}}